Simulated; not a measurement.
{"formula": "TbCuAl", "space_group": "P-62m", "property": "relaxed structure and formation energy", "method": {"name": "r²SCAN", "program": "our DFT code", "known_error": "On compounds of trivalent lanthanides with 4f in the core in our tests, it missed measured volumes by 1.5% and five formation enthalpies by 0.1 eV per atom on average. Its competing phases and elements may have used one too. Put on one zero, their energies agreed within 0.13 meV per atom in nine of ten, but about one magnetic run in fifty ended in another state."}, "notes": ["A learned potential took the relaxation's first steps, and DFT finished it. No distortion of lower symmetry was looked for, except any that an order of spins or orbitals brings, so the crystal may be unstable against one.", "The hull is built from a list of measured and predicted phases of these elements, in the same method. Most of those were relaxed by a learned potential and then loosely by DFT, which in a few left the potential's cell as it was.", "The states at the Fermi level are averaged over about 0.1 eV.", "A label such as Cu1 counts that element's sites, in the structure's order.", "The formation energy is relative to hcp Tb (taken without spin, though weak 5d moments would lower it by about 20 meV per atom), fcc Cu and fcc Al.", "Tb is calculated as trivalent, with its 4f electrons held in the core, so their moment and levels are left out. Its PAW file is pslibrary's, regenerated with an added f projector that was set by agreement with VASP.", "Holding 4f in the core leaves false steps in formation energy from one lanthanide to the next. The energy above the hull mostly cancels these steps. A frozen 4f shell overstates the lanthanides' contraction. In our r²SCAN tests against measured cells, insulators' volumes were typically 2% too large with Pr or Nd and 1 to 2% too small with Dy to Tm, against 0.5% too large with Y, La or Lu."], "structure": {"cell": {"a": 7.038, "c": 3.988}, "sites": [["Tb", "3f", 0.416, 0, 0], ["Cu", "1a", 0, 0, 0], ["Cu", "2d", "1/3", "2/3", 0.5], ["Al", "3g", 0.7673, 0, 0.5]], "relaxed_in": "r²SCAN", "before_relaxation": {"source": "a calculated one from the Materials Project", "space_group": "P-62m", "cell": {"a": 7.02, "c": 4.006}, "sites": [["Tb", "3f", 0.4149, 0, 0], ["Cu", "1a", 0, 0, 0], ["Cu", "2d", "1/3", "2/3", 0.5], ["Al", "3g", 0.7676, 0, 0.5]]}}, "values": {"formation_energy_eV_per_atom": -0.494, "energy_above_hull_meV_per_atom": 0, "band_gap_eV": 0.0, "states_at_fermi_level_per_eV_per_atom": 0.62, "unenhanced_sommerfeld_coefficient_mJ_per_K2_per_mol_of_atoms": 1.45, "density_g_per_cm3": 7.26, "volume_Å3_per_atom": 19.01, "magnetic_order_without_4f_moments": "none", "dimensions_of_bonding": 3, "is_polar": false, "nearest_neighbours_Å": {"Cu–Al": 2.58, "Tb–Cu": 2.91}, "neighbours": {"Tb": "5 Cu (4 at 2.91 and 1 at 2.93 Å), 6 Al (2 at 3.18 and 4 at 3.23 Å) and 4 Tb at 3.66 Å", "Cu1": "6 Al at 2.58 Å and 3 Tb at 2.93 Å", "Cu2": "3 Al at 2.77 Å and 6 Tb at 2.91 Å", "Al": "4 Cu (2 at 2.58 and 2 at 2.77 Å), 2 Al at 2.84 Å and 6 Tb (2 at 3.18 and 4 at 3.23 Å)"}, "shortest_distances_of_other_pairs_Å": {"Cu–Cu": 3.99}, "lowest_mixture_of_other_formulas": [{"formula": "Tb2Cu2Al", "space_group": "C2/c", "share_of_atoms": 0.588, "formation_energy_eV_per_atom": -0.388, "structure_is_from": "Alexandria"}, {"formula": "Tb2Cu5Al5", "space_group": "Pmmm", "share_of_atoms": 0.235, "formation_energy_eV_per_atom": -0.489, "structure_is_from": "Alexandria"}, {"formula": "TbAl2", "space_group": "Fd-3m", "share_of_atoms": 0.176, "formation_energy_eV_per_atom": -0.593, "structure_is_from": "the Materials Project"}], "energy_above_that_mixture_meV_per_atom": -46}, "measured": ["The measured magnetic order is ferromagnetic, by magnetometry, at low temperature (quoted by Zhang and Shen, arXiv:1510.03503, 2015). The calculation holds the 4f electrons of Tb in the core, and so leaves out their moments.", "The measured Curie temperature is 52 K, by magnetometry (quoted by Zhang and Shen, arXiv:1510.03503, 2015). The calculation holds the 4f electrons of Tb in the core, and so leaves out their moments.", "A real order can be non-collinear, or repeat over a longer distance than any of the few arrangements that are calculated."], "notes_on_the_results": {"notes": ["Learned potentials relaxed some other structures of this formula and put them higher, and DFT didn't calculate them, so one may still be lower. The nearest are in space groups Pnma and Imma, and are estimated to lie about 35 and 65 meV per atom higher.", "The relaxed crystal is itself among the listed phases, one from the Materials Project, and the Materials Project or the COD lists a sample in its space group.", "No lower state came from starting with parallel or opposed spins."]}, "run_times": {"relaxation_and_ground_state": ["The learned potential PET-OMat, first guess at the structure, which DFT may not use (9 atoms): 10 s on 4 vCPUs (AMD EPYC).", "Our DFT code, r²SCAN single point, 11 runs: from 8 s (9 atoms, 225 k-points, light settings) to 79 s (18 atoms, 5×5×5 k-mesh, spin-polarised, light settings) on 4 vCPUs, summing to 3.7 min.", "Our DFT code, r²SCAN single point, 2 runs (18 atoms, spin-polarised, light settings): 27 s (162 k-points) and 48 s (180 k-points) on 16 vCPUs.", "Our DFT code, r²SCAN single point (18 atoms, 180 k-points, spin-polarised, light settings): 4 s on one H100 GPU.", "Our DFT code, r²SCAN relaxation, 2 runs (9 atoms): 17 s (588 k-points, 5 steps) and 43 s (270 k-points, 11 steps) on 4 vCPUs.", "Our DFT code, r²SCAN single point with band energies (9 atoms, 360 k-points, bands at 144 k-points): 25 s on 16 vCPUs (Intel Xeon).", "Together these used 46 vCPU-minutes and 4 s of an H100."]}}